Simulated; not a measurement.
{"formula": "NbRuGe", "space_group": "P-62m", "property": "Mössbauer parameters", "of": {"nucleus": "99Ru"}, "method": {"name": "r²SCAN", "program": "dft", "known_error": "In our tests its isomer shifts missed 11 measured ones by 0.06 mm/s on average, of a range of 1.9."}, "notes": ["The parameters are for atoms at rest. Velocities are for the γ ray of 89.4 keV. The coupling is eQVzz, for the excited level's tabulated quadrupole moment Q of +231 mb (Stone, IAEA, INDC(NDS)-0833, 2021).", "The isomer shift is against Ru metal, from the density at the nucleus by a straight line that is fitted to the measured shifts of 11 sites. Four of those are complex ions, which we calculated in salts of our own choice. We haven't compared this nucleus's calculated couplings with measured ones."], "values": {"sites": {"Ru": {"isomer_shift_mm_per_s": -0.32, "quadrupole_coupling_mm_per_s": -0.16, "Vzz_1e21_V_per_m2": -2.04, "asymmetry": 0.32, "Vzz_axis": "along c"}}}, "structure": {"cell": {"a": 6.475, "c": 3.818}, "sites": [["Nb", "3f", 0.421, 0, 0], ["Ru", "3g", 0.754, 0, 0.5], ["Ge", "1a", 0, 0, 0], ["Ge", "2d", "1/3", "2/3", 0.5]], "relaxed_in": "r²SCAN", "starting_structure": "a calculated one from the Alexandria database"}, "ground_state": {"method": "r²SCAN", "program": "dft", "energy_above_hull_meV_per_atom": 24, "magnetic_order": "none"}, "notes_on_the_results": {"notes": ["By Löwdin's projections, Ru's d orbitals hold 7.39 electrons, and dxy + dx²−y² − (dxz + dyz)/2 − dz² is −0.19, with z along the axis of Vzz. These counts move charge from anions to cations, so they compare only between sites with like neighbours, and to about 0.03 electron. A positive imbalance makes Vzz more positive, but uneven p orbitals, which aren't counted, often outweigh it.", "The remaining notes are on the crystal's structure and ground state.", "The crystal lies 24 meV per atom above another structure of this formula, one built by analogy with a form of NbRuSi, in space group Ima2."]}, "run_times": {"this_property": ["r²SCAN single point with electric field gradients (9 atoms, 3,549 k-points): 23 s on 16 vCPUs (Intel Xeon).", "r²SCAN single point with electric field gradients (9 atoms, 1,700 k-points): 87 s on 4 vCPUs (Intel Xeon).", "r²SCAN single point (9 atoms, 832 k-points): 68 s on 4 vCPUs (Intel Xeon).", "Together these used 16 vCPU-minutes."]}}